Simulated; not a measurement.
{"formula": "Sc3ZrTi2N6", "space_group": "C2/m", "property": "optical response and colour of a metal", "method": {"name": "r²SCAN", "program": "dft", "known_error": "In our tests on 21 metals, its reflectance near 633 nm missed the measured one by 4 percentage points in the median, but by 19 to 28 in copper, TiN and AuAl₂, and in an earlier test by 38 in VN."}, "notes": ["The spectrum is that of independent particles, without local fields or spin–orbit coupling. The free electrons' damping isn't calculated, but taken as 0.1 eV. The transitions between bands are smeared by 0.1 eV, and their lifetimes, which would smooth peaks and dips, are left out.", "A reflectance is a flat surface's at normal incidence, and the colour is that of its mirror reflection in daylight. They and ε are means over polarisations. The film is free-standing and has that mean ε, and the sunlight is AM1.5G. The sphere is far smaller than the wavelength, and a value for a range is a mean over photon energy. The dip is the lowest clear local minimum from 390 to 750 nm, and its place is only rough.", "The lowest plasmon is taken as the first energy at which ε₁ rises through zero with an ε₂ under 2, or under 5 if that zero is sharp. The strongest peak of energy loss can lie far higher."], "values": {"unscreened_plasma_energy_of_free_electrons_eV": 5.55, "least_unscreened_plasma_energy_over_polarisations_eV": 5.38, "polarisation_of_plasmon_and_onset": "none, as they are those of the mean ε", "lowest_plasmon_eV": 2.05, "interband_onset_eV": null, "width_of_clear_window_above_plasmon_eV": 0.0, "reflectance_percent": {"450 nm": 18, "550 nm": 15, "633 nm": 39, "650 nm": 50}, "permittivity_at_633_nm": {"ε1": -1.2, "ε2": 2.1}, "dip_in_reflectance": {"wavelength_nm": 570, "reflectance_percent": 13}, "interband_ε2": {"0.5 eV": 11, "0.75 eV": 3.3, "1 eV": 4.5, "1.25 eV": 3.7, "1.5 eV": 2.7, "2 eV": 1.7, "3 eV": 3.1, "5 eV": 6.1}, "plasmonic_quality_−ε1/ε2_at_633_nm": 0.55, "colour_CIELAB": {"L*": 50, "a*": 16, "b*": 0, "C*": 16}, "sunlight_absorbed_by_an_opaque_piece_percent": 43, "daylight_through_a_10_nm_film_percent": 75, "width_of_hyperbolic_range_eV": 0.0, "absorption_of_a_small_sphere_in_water_um2_per_um3": {"400 to 700 nm": 26, "700 to 1350 nm": 16}, "mean_interband_ε2_from_800_to_2500_nm": 4.1}, "structure": {"cell": {"a": 5.405, "b": 9.357, "c": 5.433, "beta": 109.37}, "sites": [["Sc", "2a", 0, 0, 0], ["Sc", "4g", 0, 0.3323, 0], ["Zr", "2d", 0, 0.5, 0.5], ["Ti", "4h", 0, 0.1661, 0.5], ["N", "4i", 0.2393, 0, 0.7409], ["N", "8j", 0.2491, 0.1704, 0.2582]], "relaxed_in": "r²SCAN", "starting_structure": "a calculated one from the Alexandria database"}, "ground_state": {"method": "r²SCAN", "program": "dft", "energy_above_hull_meV_per_atom": 33, "magnetic_order": "none"}, "notes_on_the_results": {"notes": ["The free electrons' plasma energy is 5.55 eV (5.7 at 7° from a, 5.6 along b and 5.4 nearly perpendicular to the ab plane). With the transitions between bands, the lowest plasmon lies at 2.05 eV, where the mean ε₁ rises through zero and ε₂, with the free electrons' part, is 2.0. With such a loss a zero counts only if its width is under a fifth of its energy, and this one's width is 0.32 eV.", "Up to 8 eV, the mean ε₂ of the transitions between bands has local peaks of 4.8 at 1.1 eV and 8.6 at 5.8 eV. It is already over 1 at 0.3 eV, the lowest energy that is looked at, so no onset is given. It is over 1 at the plasmon, so no clear window, in which it would stay under 1, opens there.", "At 633 nm, depending on the polarisation, the reflectance runs from 37 to 41%, a contrast of 4 points.", "Between 0.5 and 5 eV, a small sphere of it in water absorbs with its most prominent peak at 1.80 eV, where its cross-section for each volume is 99 μm² per μm³ and ε is −3.4 + 1.5i for the polarisation that absorbs most. The sphere's plasmon needs ε₁ near −3.5 and a small ε₂.", "From 2.04 eV to 2.10 eV, ε₁ is negative for one polarisation and positive for another. But to count as hyperbolic it has to be larger in size than ε₂ in both, and no such range is 0.05 eV wide. Within that stretch it comes nearest at 2.05 eV, where ε is −0.50 + 3.3i nearly perpendicular to the ab plane and 0.27 + 1.3i at 5° from a."]}, "run_times": {"this_property": ["r²SCAN single point with independent-particle optics (12 atoms, 8×8×8 k-mesh, 125 bands, k·p interpolation between the k-points): 57 s on 16 vCPUs (AMD EPYC)."]}}